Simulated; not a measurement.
{"series": "Substitutional Ge at the 90° Shockley partial (double period) in diamond-cubic elements", "what_changes": "the host", "about": "These values are gathered from the members' own records, and the series may have further members that aren't given here. A pair of members is compared in the methods that have both. The methods disagree on it if two put it in opposite orders, each by more than any stated margin, and it's otherwise too close to tell if one is within that margin. Signs are counted likewise. A percentage is null where the mean size is within the margin. Agreement between methods doesn't show that they're right.", "quantities": [{"quantity": "the binding energy at the best place found, with the Fermi level at mid-gap unless a note says otherwise, in eV (positive for attraction)", "methods_and_checks": ["Plane-wave PAW DFT, on periodic arrays of dislocations 1 to 4 nm apart. r²SCAN relaxed the structures, and the other methods are single points. This kind of calculation missed its small check against measurements. In Si, r²SCAN binds neutral O 44% and neutral B 90% more strongly than measured, and neutral Au 53% more weakly, though measurements average over sites. A weaker check of sites, mostly against images of nitride alloys, passed with 9 of 10: in eight cases in GaN, AlN and diamond (four from one experiment) r²SCAN puts the solute on the observed side of the core, as its size alone would, and in GaN it picks the dislocation that gathers more Al, but not the one that gathers more Mg. Binding energies in other hosts, and the charge levels, are unchecked."], "members": [{"member": "diamond", "r²SCAN": 3.18, "HSE06": 3.23, "dielectric-dependent r²SCAN hybrid": 3.25}, {"member": "Si", "note": "Its record lists doubts.", "r²SCAN": 0.09, "HSE06": 0.1, "dielectric-dependent r²SCAN hybrid": 0.09}], "agreement": {"margin": 0.03, "all methods": {"on_each_member's_sign": {"agree": 2, "disagree": 0}, "on_each_pair's_order": {"agree": 1, "disagree": 0}}, "HSE06 against r²SCAN": {"on_each_member's_sign": {"agree": 2, "disagree": 0}, "on_each_pair's_order": {"agree": 1, "disagree": 0}, "mean_difference": 0.03, "mean_absolute_difference_as_percent_of_the_mean_size": 1.8, "mean_absolute_difference_in_changes_between_members_as_percent_of_their_mean_size": 1.3}, "dielectric-dependent r²SCAN hybrid against r²SCAN": {"on_each_member's_sign": {"agree": 2, "disagree": 0}, "on_each_pair's_order": {"agree": 1, "disagree": 0}, "mean_difference": 0.035, "mean_absolute_difference_as_percent_of_the_mean_size": 2.1, "mean_absolute_difference_in_changes_between_members_as_percent_of_their_mean_size": 2.3}}}]}